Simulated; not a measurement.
{"formula": "BaV13O18", "space_group": "P1", "property": "electric field gradients and quadrupole couplings", "method": {"name": "r²SCAN+U (U = 1 eV on V)", "program": "dft", "known_error": "In our tests on 74 crystals, none a known magnet or with a U, 83 quadrupole couplings lay typically 10% from the measured ones, but small ones can be far off, and in four salts with nearly degenerate d orbitals Fe's Mössbauer splittings were mostly 1.6 to 3 times too large."}, "notes": ["The gradients are for atoms at rest. Vzz is the tensor's principal value of largest size. A coupling is the size of eQVzz/h, for the isotope's tabulated quadrupole moment Q (Stone, IAEA, INDC(NDS)-0833, 2021). A site's number counts its element's sites in the structure's order.", "The gradients are those of the magnetic state, whose order, uneven filling of the orbitals or slight distortion can give a site a gradient or an asymmetry that the structure's symmetry forbids. Where it makes a site's atoms differ, the largest is given. An NQR line leaves out the hyperfine field of that order, which would split it.", "The remaining notes are on the crystal's structure and ground state.", "In our tests on oxides, the gap in r²SCAN with a U missed measured ones by 0.5 eV on average, and was about as often too wide as too narrow.", "r²SCAN+U can choose the wrong magnetic order, or give one to a crystal that really has none."], "caution": "Some of these results are doubtful; see the notes after them.", "structure": {"cell": {"a": 7.229, "b": 7.701, "c": 7.815, "alpha": 111.2, "beta": 107.12, "gamma": 107.51}, "sites": [["Ba", "1a", 0.0013, -0.0004, -0.0065], ["V", "1a", 0.0845, 0.1961, 0.51], ["V", "1a", 0.1173, 0.6837, 0.1888], ["V", "1a", 0.2285, 0.637, 0.5716], ["V", "1a", 0.3427, 0.5753, 0.9411], ["V", "1a", 0.3988, 0.0536, 0.6295], ["V", "1a", 0.4435, 0.5144, 0.3136], ["V", "1a", 0.5091, 0.0128, 0.9999], ["V", "1a", 0.5729, 0.4906, 0.6805], ["V", "1a", 0.6104, 0.9571, 0.3686], ["V", "1a", 0.6592, 0.4191, 0.0528], ["V", "1a", 0.7688, 0.3697, 0.4241], ["V", "1a", 0.8894, 0.3271, 0.8091], ["V", "1a", 0.9351, 0.8123, 0.4885], ["O", "1a", 0.0629, 0.4596, 0.6734], ["O", "1a", 0.1131, 0.9462, 0.3636], ["O", "1a", 0.1755, 0.4349, 0.0534], ["O", "1a", 0.2197, 0.8963, 0.7361], ["O", "1a", 0.2742, 0.385, 0.4345], ["O", "1a", 0.3358, 0.8364, 0.0984], ["O", "1a", 0.3885, 0.336, 0.7829], ["O", "1a", 0.3991, 0.7746, 0.441], ["O", "1a", 0.4836, 0.2676, 0.1668], ["O", "1a", 0.5024, 0.7275, 0.8227], ["O", "1a", 0.6085, 0.2255, 0.5474], ["O", "1a", 0.6233, 0.6821, 0.221], ["O", "1a", 0.6854, 0.1609, 0.894], ["O", "1a", 0.737, 0.6357, 0.5698], ["O", "1a", 0.7874, 0.1029, 0.2658], ["O", "1a", 0.8344, 0.5765, 0.9442], ["O", "1a", 0.9015, 0.0694, 0.6247], ["O", "1a", 0.9487, 0.5416, 0.3243]], "relaxed_in": "r²SCAN+U (U = 1 eV on V)", "starting_structure": "a calculated one from the Materials Project"}, "values": {"sites": {"Ba": {"Vzz_1e21_V_per_m2": 2.16, "asymmetry": 0.42, "isotope": "137Ba", "quadrupole_coupling_size_MHz": 12.3, "highest_NQR_line_MHz": 6.36}, "V1": {"Vzz_1e21_V_per_m2": -2.97, "asymmetry": 0.94, "Vzz_axis": "towards a neighbouring O", "isotope": "51V", "quadrupole_coupling_size_MHz": 3.73, "highest_NQR_line_MHz": 0.723}, "V2": {"Vzz_1e21_V_per_m2": -1.39, "asymmetry": 0.98, "isotope": "51V", "quadrupole_coupling_size_MHz": 1.75, "highest_NQR_line_MHz": 0.336}, "V3": {"Vzz_1e21_V_per_m2": -6.27, "asymmetry": 0.55, "Vzz_axis": "towards a neighbouring O", "isotope": "51V", "quadrupole_coupling_size_MHz": 7.89, "highest_NQR_line_MHz": 1.64}, "V4": {"Vzz_1e21_V_per_m2": -4.94, "asymmetry": 0.29, "Vzz_axis": "towards a neighbouring O", "isotope": "51V", "quadrupole_coupling_size_MHz": 6.21, "highest_NQR_line_MHz": 1.32}, "V5": {"Vzz_1e21_V_per_m2": 2.77, "asymmetry": 0.65, "Vzz_axis": "towards a neighbouring O", "isotope": "51V", "quadrupole_coupling_size_MHz": 3.48, "highest_NQR_line_MHz": 0.712}, "V6": {"Vzz_1e21_V_per_m2": -7.5, "asymmetry": 0.19, "Vzz_axis": "towards a neighbouring O", "isotope": "51V", "quadrupole_coupling_size_MHz": 9.43, "highest_NQR_line_MHz": 2.01}, "V7": {"Vzz_1e21_V_per_m2": -5.95, "asymmetry": 0.42, "Vzz_axis": "towards a neighbouring O", "isotope": "51V", "quadrupole_coupling_size_MHz": 7.49, "highest_NQR_line_MHz": 1.58}, "V8": {"Vzz_1e21_V_per_m2": -7.62, "asymmetry": 0.62, "Vzz_axis": "towards a neighbouring O", "isotope": "51V", "quadrupole_coupling_size_MHz": 9.59, "highest_NQR_line_MHz": 1.97}, "V9": {"Vzz_1e21_V_per_m2": -8.64, "asymmetry": 0.25, "Vzz_axis": "towards a neighbouring O", "isotope": "51V", "quadrupole_coupling_size_MHz": 10.9, "highest_NQR_line_MHz": 2.32}, "V10": {"Vzz_1e21_V_per_m2": -2.38, "asymmetry": 0.48, "Vzz_axis": "towards a neighbouring O", "isotope": "51V", "quadrupole_coupling_size_MHz": 2.99, "highest_NQR_line_MHz": 0.625}, "V11": {"Vzz_1e21_V_per_m2": -3.77, "asymmetry": 0.72, "Vzz_axis": "towards a neighbouring O", "isotope": "51V", "quadrupole_coupling_size_MHz": 4.74, "highest_NQR_line_MHz": 0.961}, "V12": {"Vzz_1e21_V_per_m2": -3.31, "asymmetry": 0.48, "Vzz_axis": "towards a neighbouring O", "isotope": "51V", "quadrupole_coupling_size_MHz": 4.17, "highest_NQR_line_MHz": 0.872}, "V13": {"Vzz_1e21_V_per_m2": 0.42, "asymmetry": 0.23, "Vzz_axis": "at 41° to its shortest bond (to O)", "isotope": "51V", "quadrupole_coupling_size_MHz": 0.526, "highest_NQR_line_MHz": 0.112}, "O1": {"Vzz_1e21_V_per_m2": -3.18, "asymmetry": 0.41, "isotope": "17O", "quadrupole_coupling_size_MHz": 1.97, "highest_NQR_line_MHz": 0.573}, "O2": {"Vzz_1e21_V_per_m2": -2.0, "asymmetry": 0.25, "isotope": "17O", "quadrupole_coupling_size_MHz": 1.24, "highest_NQR_line_MHz": 0.366}, "O3": {"Vzz_1e21_V_per_m2": -1.76, "asymmetry": 0.46, "isotope": "17O", "quadrupole_coupling_size_MHz": 1.09, "highest_NQR_line_MHz": 0.315}, "O4": {"Vzz_1e21_V_per_m2": 3.35, "asymmetry": 0.63, "isotope": "17O", "quadrupole_coupling_size_MHz": 2.08, "highest_NQR_line_MHz": 0.584}, "O5": {"Vzz_1e21_V_per_m2": 1.21, "asymmetry": 0.69, "isotope": "17O", "quadrupole_coupling_size_MHz": 0.75, "highest_NQR_line_MHz": 0.209}, "O6": {"Vzz_1e21_V_per_m2": 3.11, "asymmetry": 0.74, "isotope": "17O", "quadrupole_coupling_size_MHz": 1.92, "highest_NQR_line_MHz": 0.531}, "O7": {"Vzz_1e21_V_per_m2": 1.48, "asymmetry": 0.89, "isotope": "17O", "quadrupole_coupling_size_MHz": 0.916, "highest_NQR_line_MHz": 0.246}, "O8": {"Vzz_1e21_V_per_m2": -4.09, "asymmetry": 0.18, "isotope": "17O", "quadrupole_coupling_size_MHz": 2.53, "highest_NQR_line_MHz": 0.754}, "O9": {"Vzz_1e21_V_per_m2": -3.22, "asymmetry": 0.25, "isotope": "17O", "quadrupole_coupling_size_MHz": 1.99, "highest_NQR_line_MHz": 0.591}, "O10": {"Vzz_1e21_V_per_m2": 2.9, "asymmetry": 0.56, "isotope": "17O", "quadrupole_coupling_size_MHz": 1.79, "highest_NQR_line_MHz": 0.511}, "O11": {"Vzz_1e21_V_per_m2": -4.74, "asymmetry": 0.14, "isotope": "17O", "quadrupole_coupling_size_MHz": 2.93, "highest_NQR_line_MHz": 0.877}, "O12": {"Vzz_1e21_V_per_m2": -1.91, "asymmetry": 0.93, "isotope": "17O", "quadrupole_coupling_size_MHz": 1.18, "highest_NQR_line_MHz": 0.316}, "O13": {"Vzz_1e21_V_per_m2": -2.76, "asymmetry": 0.85, "isotope": "17O", "quadrupole_coupling_size_MHz": 1.71, "highest_NQR_line_MHz": 0.463}, "O14": {"Vzz_1e21_V_per_m2": -1.85, "asymmetry": 0.72, "isotope": "17O", "quadrupole_coupling_size_MHz": 1.15, "highest_NQR_line_MHz": 0.317}, "O15": {"Vzz_1e21_V_per_m2": 1.04, "asymmetry": 0.07, "isotope": "17O", "quadrupole_coupling_size_MHz": 0.645, "highest_NQR_line_MHz": 0.193}, "O16": {"Vzz_1e21_V_per_m2": -1.88, "asymmetry": 0.76, "isotope": "17O", "quadrupole_coupling_size_MHz": 1.16, "highest_NQR_line_MHz": 0.32}, "O17": {"Vzz_1e21_V_per_m2": 1.52, "asymmetry": 0.32, "isotope": "17O", "quadrupole_coupling_size_MHz": 0.941, "highest_NQR_line_MHz": 0.277}, "O18": {"Vzz_1e21_V_per_m2": -1.66, "asymmetry": 0.43, "isotope": "17O", "quadrupole_coupling_size_MHz": 1.03, "highest_NQR_line_MHz": 0.298}}}, "ground_state": {"method": "r²SCAN+U", "program": "dft", "energy_above_hull_meV_per_atom": 2, "magnetic_order": "antiferromagnetic"}, "notes_on_the_results": {"notes": ["By Löwdin's projections, V6's d orbitals hold 3.38 electrons, and dxy + dx²−y² − (dxz + dyz)/2 − dz² is −0.60, with z along the axis of Vzz; V8's d orbitals hold 3.41 electrons, and dxy + dx²−y² − (dxz + dyz)/2 − dz² is −0.55, with z along the axis of Vzz; V9's d orbitals hold 3.41 electrons, and dxy + dx²−y² − (dxz + dyz)/2 − dz² is −0.56, with z along the axis of Vzz. These counts move charge from anions to cations, so they compare only between sites with like neighbours, and to about 0.03 electron. A positive imbalance makes Vzz more positive, but uneven p orbitals, which aren't counted, often outweigh it.", "Where the asymmetry is near 1, Vzz's sign and axis say little.", "The remaining notes are on the crystal's structure and ground state.", "The electrons with a U may settle in several states, and this is the lowest that a search found in this cell."]}, "run_times": {"this_property": ["r²SCAN+U single point with electric field gradients (64 atoms, 90 k-points, spin-polarised): 32 min on 16 vCPUs (AMD EPYC).", "r²SCAN+U single point (64 atoms, 90 k-points, spin-polarised): 11 min on 32 vCPUs (AMD EPYC).", "Together these used 15 vCPU-hours."]}}